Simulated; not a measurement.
{"formula": "Ba2VSi2O8", "space_group": "P4bm", "property": "vacancy", "of": {"defect": "Si vacancy", "charge": 0}, "method": {"name": "r²SCAN+U (U = 1 eV on V) supercell, relaxed in a fixed cell", "program": "dft", "known_error": ""}, "notes": ["Only the neutral defect was calculated, though in a crystal with a gap a charged one may cost less.", "The remaining notes are on the crystal's structure and ground state.", "r²SCAN+U can choose the wrong magnetic order, or give one to a crystal that really has none.", "A U can give moments to a compound with one d electron that really has none, as it does the metal SrVO₃, and VO₂, whose ions really pair."], "caution": "Some of these results are doubtful; see the notes after them.", "values": {"formation_energy_with_its_atom_put_in_its_element_eV": null, "element_as": null, "change_of_net_moment_muB": null}, "structure": {"cell": {"a": 8.506, "c": 5.229}, "sites": [["Ba", "4c", 0.1717, 0.6717, 0], ["V", "2a", 0, 0, 0.461], ["Si", "4c", 0.3704, 0.8704, 0.4778], ["O", "2a", 0, 0, 0.7722], ["O", "2b", 0.5, 0, 0.3656], ["O", "4c", 0.3714, 0.8714, 0.7826], ["O", "8d", 0.0775, 0.2055, 0.3456]], "relaxed_in": "r²SCAN+U (U = 1 eV on V)", "starting_structure": "a measured one from the Crystallography Open Database"}, "ground_state": {"method": "r²SCAN+U", "program": "dft", "energy_above_hull_meV_per_atom": 0, "magnetic_order": "antiferromagnetic", "kind_of_order_is_decided_in_this_method": false}, "notes_on_the_results": {"notes": ["Those differ slightly, which adds to the error of any difference between the runs, and can by itself fail a check.", "Its energy isn't settled. One Ba lies 7.5 Å away, about as far as the supercell reaches, yet its bond to one O, which is 4.8 Å from the defect, goes from 3.12 to 3.49 Å. So the distortion may be that of the defect and its copies together, and a lone one's may differ. It changes the moments of atoms over 5.2 Å away by up to 1.4 μB, so the supercell has left the crystal's magnetic state. In a supercell of 78 atoms that repeats every 10.0 Å, the calculation gave 9.54 eV for the vacancy, against Si (space group Fd-3m). The cell's net moment changed by 2.00 μB. A lone vacancy's energy in this crystal may be very different, so nothing here counts as a value. A learned potential (PET-OMat) gave DFT its first guess. Five further starting structures for DFT had a new bond or two between the vacancy's anions, or one anion moved into the empty site. Those gave no clearly lower form.", "The remaining notes are on the crystal's structure and ground state.", "The magnetic order is undecided, since the lowest states are too close to rank with confidence.", "The gap depends on the order: in r²SCAN+U and on the same k-points, another state, with a net moment of 1.0 μB per formula unit, has a gap that is 0.10 eV narrower."]}, "run_times": {"this_property": ["The learned potential PET-OMat, relaxations of a supercell with a vacancy (77 atoms, 1 defect position): 3.5 min on 16 vCPUs (AMD EPYC).", "r²SCAN+U relaxation in a fixed cell, 22 runs (9 k-points, spin-polarised): from 1.8 min (78 atoms, 6 steps) to 9.0 min (77 atoms, 34 steps) on 16 vCPUs (AMD EPYC), summing to 98 min.", "r²SCAN+U single point (26 atoms, 27 k-points, spin-polarised): 47 s on 4 vCPUs (AMD EPYC).", "r²SCAN+U single point, 3 runs (spin-polarised): from 16 s (26 atoms, 48 k-points) to 1.8 min (77 atoms, 16 k-points) on 16 vCPUs (AMD EPYC), summing to 3.5 min.", "r²SCAN+U relaxation in a fixed cell (77 atoms, 9 k-points, spin-polarised, 30 steps): 61 min on 16 vCPUs (AMD EPYC).", "Together these used 44 vCPU-hours.", "Its runs, timed or not, include those on the perfect crystal, but not any shared ones behind its element's energy."]}}